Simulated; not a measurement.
{"formula": "In2Se3", "space_group": "Imm2", "property": "point defect", "of": {"defect": "Se vacancy", "site": ["Se", "2a", 0, 0, 0.2767]}, "method": {"name": "HSE06 supercell at one k-point, with the atoms held where r²SCAN+rVV10 left them after a search in PBEsol, and corrected for its size", "program": "VASP 6.6.1, with our DFT code for the band gap and the permittivities, and pydefect 0.10.1 for the correction", "known_error": "Seven anion vacancies' levels were 0.5 eV from measured ones on average."}, "notes": ["Charges from +2 to −2 were calculated, in a supercell of 50 atoms whose images lie 12.3 Å apart. There, at one mean-value k-point, away from Γ, VASP relaxed 13 defect structures with PBEsol, and then, with r²SCAN+rVV10, the best at each charge that the defect held. A relaxation stops, often at its first step in the second functional, once it is predicted to gain under 4 meV more in the first or 8 meV in the second, and that gain is counted. One that runs out of steps may have up to 50 meV left. The size correction (after Kumagai and Oba) uses a static permittivity of 9.5 to 16.2 by axis. Of two sites it is on the one that is lowest at a charge of +2, by 1.10 eV in PBEsol. Its other charges were started only there, and on another site its levels may differ."], "caution": "The crystal's structure or ground state is in some doubt; see the notes after the results.", "values": {"host_band_gap_eV": 1.13, "stable_charges": [0], "transition_levels": []}, "structure": {"cell": {"a": 4.084, "b": 12.31, "c": 5.777}, "sites": [["In", "4d", 0, 0.1584, 0], ["Se", "2a", 0, 0, 0.2767], ["Se", "4d", 0, 0.3473, 0.2102]], "relaxed_in": "r²SCAN+rVV10", "starting_structure": "a guess, made by putting other elements into another crystal's structure, and relaxing or resizing it with learned potentials"}, "ground_state": {"method": "r²SCAN+rVV10", "program": "our DFT code", "energy_above_hull_meV_per_atom": 14, "magnetic_order": "none"}, "notes_on_the_results": {"notes": ["VASP then ran HSE06 on three of the defect's structures and on the perfect cell, with the atoms held. Those are the states that were stable in r²SCAN or might become so, and the hybrid hasn't tested any other charge. The valence-band top is the perfect cell's highest level, moved by r²SCAN's step from its k-point to the true top, and the gap of 1.1 eV is HSE06's by our DFT code.", "The defect is neutral at every Fermi level, with no level found in the gap. No positive state was found to be stable in the gap. No negative state was found to be stable in the gap (though the crossing (0/−1) lies only 0.35 eV inside the conduction band).", "Counting from the valence-band top, the study from r²SCAN+rVV10's energies, in the same gap, has no level in the gap.", "At a charge of 0, its 2 nearest In (at first 2.52 Å away) move about 0.35 Å inwards.", "The remaining notes are on the crystal's structure and ground state.", "The crystal lies 14 meV per atom above another structure of this formula, one built by analogy with a form of In₂S₃, in space group I4_1/amd.", "Another structure of this formula, a measured one (COD 2106380) in space group P6_1, lies 10 meV per atom below the crystal.", "At its size, the gap in r²SCAN+rVV10 is typically 20 to 40% too narrow, by our tests, and can be under half the real one."]}, "run_times": {"this_property": ["Our DFT code, r²SCAN single point, 2 runs (5 atoms): 4 s (64 k-points) and 12 s (243 k-points) on 4 vCPUs.", "Our DFT code, r²SCAN single point with band energies, 2 runs (5 atoms, 144 k-points): 8 s (bands at 8 k-points) and 21 s (bands at 163 k-points) on 4 vCPUs.", "Our DFT code, HSE06 single point with band energies (5 atoms, 135 k-points, bands at 1 k-point): 65 s on 16 vCPUs (Intel Xeon).", "Our DFT code, r²SCAN single point with band energies (5 atoms, 135 k-points, bands at 4 k-points): 9 s on 4 vCPUs (Intel Xeon).", "Our DFT code, r²SCAN DFPT Γ-point phonons, permittivity and Born charges with their ground state (5 atoms, 243 k-points, further k-points of its own for the field's response): 67 s on 16 vCPUs (Intel Xeon).", "pydefect, finite-size charge corrections, 14 runs: 2 to 3 s each on 4 vCPUs (AMD EPYC), summing to 31 s.", "Its runs, timed or not, include those on the perfect crystal, and the semilocal search for the defect's structures."]}}